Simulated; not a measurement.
{"formula": "Pb5Zr4TiO15", "space_group": "P1", "property": "surface energy and band edges", "of": {"face": "(1 0 1)", "terminations": ["O, with Zr (out of ZrO) at 0.62 Å, PbO2 (out of Pb2O2) at 1.36 Å, half a plane of Zr2O2 at 1.55 Å, O at 1.95 Å, O at 2.06 Å, half a plane of O at 2.17 Å and PbZrTiO2 at 2.53 Å beneath it as cut", "Pb, with half a plane of O at 0.13 Å, half a plane of Zr2O2 at 0.83 Å, Pb (out of Pb2O2) at 0.94 Å, O at 1.23 Å, O at 1.33 Å, O at 1.58 Å, O (out of ZrO) at 1.68 Å, Pb2ZrO2 at 1.88 Å, O at 2.20 Å and ZrTiO2 at 2.72 Å beneath it as cut"]}, "method": {"name": "r²SCAN on a slab", "program": "dft"}, "notes": ["The cut isn't flat, but goes round some atoms.", "The slab's two sides differ, so its energy and stress are their means, and any pair of numbers is in the order of the terminations.", "The slab is bare and stoichiometric. A learned potential (PET-OMat) chose its cut.", "The values leave out spin–orbit coupling.", "The remaining notes are on the crystal's structure and ground state.", "In a wide-gap oxide of Ti, V, Nb, Ta, Mo or W, the gap in r²SCAN is typically 0 to 15% below the measured edge of absorption, by our tests."], "caution": "Some of these results are doubtful; see the notes after them.", "values": {"mean_surface_energy_J_per_m2": null, "ionisation_energy_eV": null, "electron_affinity_eV": null}, "structure": {"cell": {"a": 5.825, "b": 5.89, "c": 24.029, "alpha": 83.4, "beta": 90.34, "gamma": 59.96}, "sites": [["Pb", "1a", 0, 0, 0], ["Pb", "1a", 0.0568, 0.8181, 0.2904], ["Pb", "1a", 0.1704, 0.603, 0.5921], ["Pb", "1a", 0.2829, 0.4014, 0.898], ["Pb", "1a", 0.3825, 0.2033, 0.1925], ["Pb", "1a", 0.4654, 0.0055, 0.4911], ["Pb", "1a", 0.5763, 0.8034, 0.795], ["Pb", "1a", 0.6695, 0.6128, 0.0954], ["Pb", "1a", 0.7619, 0.404, 0.3856], ["Pb", "1a", 0.8738, 0.2029, 0.6939], ["Zr", "1a", 0.0475, 0.8492, 0.1472], ["Zr", "1a", 0.146, 0.6434, 0.4446], ["Zr", "1a", 0.252, 0.4439, 0.7493], ["Zr", "1a", 0.4387, 0.0493, 0.3431], ["Zr", "1a", 0.5507, 0.8425, 0.6476], ["Zr", "1a", 0.6589, 0.6446, 0.9517], ["Zr", "1a", 0.8461, 0.2439, 0.5459], ["Zr", "1a", 0.9531, 0.0431, 0.8506], ["Ti", "1a", 0.3514, 0.2534, 0.0488], ["Ti", "1a", 0.7457, 0.4535, 0.2441], ["O", "1a", 0.0075, 0.3999, 0.0098], ["O", "1a", 0.0494, 0.4025, 0.5046], ["O", "1a", 0.0565, 0.9001, 0.5018], ["O", "1a", 0.0794, 0.7062, 0.805], ["O", "1a", 0.1003, 0.2053, 0.2906], ["O", "1a", 0.1144, 0.1938, 0.7932], ["O", "1a", 0.1838, 0.0029, 0.6066], ["O", "1a", 0.2332, 0.0059, 0.1021], ["O", "1a", 0.236, 0.4917, 0.1025], ["O", "1a", 0.2819, 0.2985, 0.4009], ["O", "1a", 0.3147, 0.7889, 0.3877], ["O", "1a", 0.3374, 0.7839, 0.8954], ["O", "1a", 0.4074, 0.5973, 0.2025], ["O", "1a", 0.4556, 0.6014, 0.708], ["O", "1a", 0.4641, 0.0968, 0.7056], ["O", "1a", 0.4781, 0.9216, 0.0047], ["O", "1a", 0.5013, 0.4023, 0.0004], ["O", "1a", 0.5312, 0.3875, 0.4886], ["O", "1a", 0.5855, 0.2047, 0.8101], ["O", "1a", 0.6295, 0.2122, 0.2991], ["O", "1a", 0.6346, 0.6964, 0.2961], ["O", "1a", 0.6763, 0.5018, 0.603], ["O", "1a", 0.712, 0.9907, 0.5895], ["O", "1a", 0.707, 1.0014, 0.0952], ["O", "1a", 0.7881, 0.8005, 0.3994], ["O", "1a", 0.8536, 0.7967, 0.9083], ["O", "1a", 0.8512, 0.2954, 0.9095], ["O", "1a", 0.8807, 0.1157, 0.2015], ["O", "1a", 0.9049, 0.5947, 0.1955], ["O", "1a", 0.9396, 0.5856, 0.6906]], "relaxed_in": "r²SCAN", "starting_structure": "a calculated one from the Materials Project", "slab": {"atoms": 250, "thickness_A": 24.2, "surface_cell": {"a": 5.89, "b": 24.76, "gamma": 90.4}}}, "ground_state": {"method": "r²SCAN", "program": "dft", "energy_above_hull_meV_per_atom": 35, "magnetic_order": "none"}, "notes_on_the_results": {"notes": ["As cut, the slab has an electric field inside, from a polar cut or from charge that passes between its sides, and it wasn't relaxed. Another termination of this face needn't have one. Such a field tilts a slab's levels, and makes its energy depend on its thickness. So its figures are unreliable, and none is given as a value.", "The cut breaks 8.2 Pb–O (2.44 to 2.75 Å), 5.5 Zr–O (2.04 to 2.28 Å) and 2.7 Ti–O (1.93 to 2.18 Å) bonds per nm², besides 3.4 Pb–O (2.87 to 3.09 Å) contacts, for the two new faces together."], "on_the_method": {"known_error": "None applies, since it gives no value."}}, "run_times": {"this_property": ["The learned potential PET-OMat, first guess at the structure, which DFT may not use (50 atoms): 18 s on 4 vCPUs (AMD EPYC).", "The learned potential PET-OMat, screening and relaxations of candidate slabs, 11 runs: from 11 s (at most 128 atoms) to 24 min (at most 200 atoms, 20 faces) on 16 vCPUs, summing to 54 min.", "r²SCAN single point, 24 runs: from 33 s (50 atoms, 24 k-points) to 17 min (100 atoms, 100 k-points, cell with vacuum) on 16 vCPUs, summing to 2.2 h.", "r²SCAN single point, 10 runs (cell with vacuum): from 13 min (250 atoms, 20 k-points) to 40 min (300 atoms, 18 k-points) on 32 vCPUs (Intel Xeon), summing to 4.3 h.", "r²SCAN single point with band energies (50 atoms, 16 k-points, bands at 1 k-point): 48 s on 16 vCPUs (Intel Xeon).", "HSE06 single point with band energies (50 atoms, 16 k-points, bands at 4 k-points): 2.1 min on 32 vCPUs (Intel Xeon).", "Together these used 187 vCPU-hours.", "These runs were for 11 cuts of its faces together."]}}